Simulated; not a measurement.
{"formula": "Pt9SnSb2", "space_group": "P2/m", "property": "Mössbauer parameters", "of": {"nucleus": "121Sb"}, "method": {"name": "r²SCAN", "program": "dft", "known_error": "In our tests its isomer shifts missed 16 measured ones by 0.5 mm/s on average, and its quadrupole couplings missed 83 measured ones of various elements, three of them Sb's, by 10% in the median."}, "notes": ["The parameters are for atoms at rest. Velocities are for the γ ray of 37.13 keV. The coupling is eQVzz, for the ground level's tabulated quadrupole moment Q of −543 mb (Stone, IAEA, INDC(NDS)-0833, 2021).", "The isomer shift is against InSb, from the density at the nucleus by a straight line that is fitted to the measured shifts of 16 sites. In our tests that line put InSb itself at +0.47 mm/s, and not at zero. How well it ranks similar crystals hasn't been tested.", "Spin–orbit coupling is left out, which can move the gradients at and beside Pt, Sn and Sb. In our tests it moved some heavy elements' by next to nothing, and Bi's in Bi₂Se₃ by over half.", "Where the asymmetry is near 1, the signs and Vzz's axis say little."], "caution": "The crystal's structure or ground state is in some doubt; see the notes after the results.", "structure": {"cell": {"a": 4.082, "b": 3.906, "c": 12.618, "beta": 94.13}, "sites": [["Pt", "1a", 0, 0, 0], ["Pt", "1e", 0.5, 0.5, 0], ["Pt", "1f", 0, 0.5, 0.5], ["Pt", "2m", 0.0374, 0, 0.6583], ["Pt", "2n", 0.0764, 0.5, 0.821], ["Pt", "2n", 0.4537, 0.5, 0.3361], ["Sn", "1g", 0.5, 0, 0.5], ["Sb", "2m", 0.4518, 0, 0.166]], "relaxed_in": "r²SCAN", "starting_structure": "a calculated one from the Alexandria database"}, "values": {"sites": {"Sb": {"isomer_shift_mm_per_s": 0.24, "quadrupole_coupling_mm_per_s": -1.68, "Vzz_1e21_V_per_m2": 3.82, "asymmetry": 0.85, "Vzz_axis": "at 79° to its shortest bond (to Pt)"}}}, "ground_state": {"method": "r²SCAN", "program": "dft", "energy_above_hull_meV_per_atom": 106, "magnetic_order": "none"}, "notes_on_the_results": {"notes": ["By Löwdin's projections, Sb's valence shell holds 1.68 s and 3.10 p electrons, of which the p orbital along the axis of Vzz holds 1.05 electrons, and the two across it 1.03 each on average. These counts move charge from anions to cations, so they compare only between sites with like neighbours, and to about 0.03 electron. In our tests an imbalance of under 0.2 electron followed the gradient poorly. In a few test crystals an s electron was worth about −19 mm/s of shift, and a p electron +1.", "The remaining notes are on the crystal's structure and ground state.", "Started from a learned potential's guess instead, DFT relaxes the crystal into another form, with space group P2/m and 16.86 Å³ per atom, which is 15 meV per atom lower, and which the energy above the hull doesn't count."]}, "run_times": {"this_property": ["r²SCAN single point with electric field gradients, 2 runs (12 atoms): 24 s (432 k-points) and 65 s (936 k-points) on 16 vCPUs (Intel Xeon).", "r²SCAN single point (12 atoms, 432 k-points): 35 s on 16 vCPUs (Intel Xeon).", "Together these used 33 vCPU-minutes."]}}